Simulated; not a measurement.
{"kind": "the pinning of a ferroelectric domain wall by a point defect", "material": "HfO₂", "phase": "the polar orthorhombic phase (Pca2₁), with its long axis a, its polar and spacer layers of oxygen stacked along b, and its polar axis c. Its non-polar parent is taken as the cubic fluorite", "condition": "on its own relaxed lattice", "wall": "180° wall on (110), with the tetragonal pattern reversed and the polar layers in register", "domains": "B is A under the operation (a,b,−c) about a cation's site of the cubic fluorite. The tetragonal pattern is the oxygen columns' alternating shift along a.", "route": "As the wall moves, the threefold oxygens pass through the cations' plane, into the next tetrahedron along c.", "defect": "Y in place of Hf paired with a vacancy of O, with a charge of +1", "site": "at (0, 0, 0) and (0.25, −0.25, 0.25) of the non-polar parent's cell. The oxygen's site has 3 cation neighbours in A and 3 in B", "method": "Plane-wave PAW DFT at 0 K, with no applied field and no zero-point energy, in our DFT code, whose builds are named with the runs below. The main method is r²SCAN+rVV10, on whose forces the structures were relaxed. The periodic cell has 216 sites and two walls, and is 33 Å long. Its vectors are held at the clean cell's, midway through a step. The defect repeats every 8.8 Å along the wall, one to 73 Å², and every energy is for that area. A uniform background balances its charge, with no correction. Its images make a charged sheet, whose field can attract a wall that is more polarisable than a domain. One wall was put at 4 places, 3.6 Å apart. At each, the defect began on its own site, wherever the switching had carried that, and its diffusion wasn't searched. Deep in a domain the defect lies 10.0 Å or more from either wall. Each time DFT relaxed it, the learned potential PET-MAD then relaxed 11 shaken copies, and DFT tried the lowest other forms that it found, and those from the wall's other places, if any. PET-MAD also relaxed up to 26 starts each time with one nearby oxygen moved by about 1 Å. DFT tried up to three low forms from those, and any like forms from the other places, short of a hop, which lowered 1 of the 6 structures, by up to 0.11 eV. Switching carries one part of the defect along, and a wall that leaves it behind wasn't calculated. A wall's stated distance leaves out any slide or lean of under a fifth of a step. At its lowest place, the host's moves and any empty site count from a clean cell whose wall lies only about there, which can shift them by 0.1 Å or more. A climbing elastic band joins each place to the next. It began on the clean wall's path, and on another too where PET-MAD found a lower one from other orders of the moving rows. The values in r²SCAN, PBEsol, LDA and HSE06 are single points on the main method's structures, stretched to each one's own lattice, which tend to agree better than separate relaxations would. Our DFT code's energies are on a shifted 2×2×1 k-mesh, at a cutoff of 540 eV (510 in HSE06). Its search for lower electronic states was on for each of those points, which were closed shells, without spin.", "numerical_checks": "For 55 cases in AlN, GaN and ZnO, a cell of 1.5 or 2 times the area, with longer columns, changed 54 bindings by 0.012 eV on average (7% of their mean size, and 0.15 eV at most, though some under 0.04 eV rose by half or more), and one by 0.22 eV, or 46% (GaN's N vacancy with a charge of +3, which took another form in the wider cell). But the barrier through the defect, less the clean wall's, fell in 46 of the 47 that have one, on average by about 100% of its mean size, and in nine enough to change its sign. For three defects in PbTiO₃, at 2.25 times the area, those two changes were 27% and 87%. For six at HfO₂'s Pbca wall, at twice the area, they were 7% and 104%, and for a charged vacancy the second changed sign. At another of HfO₂'s (010) walls three bindings fell by 8 to 38%, most for a charged vacancy that had held the wall partway through a step. So barriers, and such bindings, hold only for the cell that is named. Other walls of fluorites, and the niobates, hadn't been compared so. In 16 cases VASP's bindings on the same structures differed by 4% on average. Three times as many shaken copies changed none of 15 defects in AlN, HfO₂ and PbTiO₃ by over 1 meV, but shakes can miss a lower form altogether. Only fluorites can have had such starts, and the method says if they did. ", "series": ["The 180° wall on (110), with the tetragonal pattern reversed and the polar layers in register, moving so that the threefold oxygens pass through the cations' plane, into the next tetrahedron along c, in HfO₂, on its own relaxed lattice, with a defect at (0, 0, 0) and (0.25, −0.25, 0.25) of the non-polar parent's cell, in a supercell of 216 sites, changing the defect", "The 180° wall on (110), with the tetragonal pattern reversed and the polar layers in register, moving so that the threefold oxygens pass through the cations' plane, into the next tetrahedron along c, with Y in place of a cation paired with a vacancy of O, with a charge of +1, at (0, 0, 0) and (0.25, −0.25, 0.25) of the non-polar parent's cell, in a supercell of 216 sites, changing the crystal"], "lab_check": "No measured wall energy, barrier or binding energy was found for HfO₂ or ZrO₂, so these values are unchecked. Of the first twelve 180° walls calculated in Hf₀.₅Zr₀.₅O₂, the main method's lowest is the one that is locally Pbca, which is the one that has been imaged (PMC8814215). That is a weak test, since earlier calculations agree. A preprint's line scans find more La at two of HfO₂'s walls than in the domains (arXiv:2603.15041), and our mark, set beforehand, was that La paired with a vacancy binds by over 0.05 eV at more than half of the walls. It does so at four of the six that were calculated, one of them by only 0.07 eV, and the other two give no binding, since the vacancy hops. That too is weak, as it tests only a sign, and our rule for telling a hop was settled after those runs.", "doubts": ["Some of these results are doubtful; see the notes after them."], "frame": "The wall lies in the xy plane, with the domain A above it and B below, and a step moves it upwards, so that B grows. From the non-polar parent, A's cations are shifted against its anions towards +x, and B's towards −x, and at a 90° wall both towards +z as well. A row is a line of atoms along x.", "meanings": "The binding energy is how far the lowest of the wall's places lies below the defect deep in the domain that it prefers. It's about zero or negative for a defect that repels the wall. It's counted from the named site, and another may be far lower even in a domain. The highest climb is the largest rise from any place to a later one as the wall passes, where steps beyond those calculated are taken to have the clean barrier.", "binding_energy_eV": {"r²SCAN+rVV10": 1.075, "r²SCAN": 1.11, "PBEsol": 1.001, "LDA": 1.0, "HSE06": 1.17}, "energy_deep_in_B_less_that_deep_in_A_eV": {"r²SCAN+rVV10": -0.001, "r²SCAN": -0.001, "PBEsol": -0.001, "LDA": 0.0, "HSE06": -0.001}, "clean_wall's_barrier_eV": {"r²SCAN+rVV10": 0.264, "r²SCAN": 0.283, "PBEsol": 0.276, "LDA": 0.271, "HSE06": 0.308}, "barrier_of_the_step_through_the_defect_upwards_and_downwards_eV": {"r²SCAN+rVV10": [0.179, 1.16], "r²SCAN": [0.165, 1.201], "PBEsol": [0.189, 1.109], "LDA": [0.226, 1.122], "HSE06": [0.204, 1.306]}, "highest_climb_to_pass_the_defect_upwards_and_downwards_eV": {"r²SCAN+rVV10": [1.339, 1.34], "r²SCAN": [1.393, 1.395], "PBEsol": [1.277, 1.278], "LDA": [1.271, 1.271], "HSE06": [1.478, 1.479]}, "agreement": "The methods agree on the sign of the defect's binding energy to the wall, and span 15% of the largest value. The methods agree on the sign of the barrier of the step through the defect, as the mean of its two directions, less the clean wall's, and span 17% of the largest value. The methods agree on the sign of the highest climb to pass the defect, in the harder direction, less the clean wall's barrier, and span 15% of the largest value.", "as_the_wall_passes": {"states": ["defect deep in A", "wall 6.3 Å below the pair's middle", "top of band 1", "wall 3.7 Å below the pair's middle", "top of band 2", "wall 0.9 Å above the pair's middle", "top of band 3", "wall 4.5 Å above the pair's middle", "defect deep in B"], "energies_eV": {"r²SCAN+rVV10": [0.0, -0.065, 0.129, -0.095, 0.084, -1.076, 0.192, -0.028, -0.001], "r²SCAN": [0.0, -0.069, 0.144, -0.076, 0.09, -1.112, 0.203, -0.043, -0.001], "PBEsol": [0.0, -0.061, 0.149, -0.082, 0.107, -1.002, 0.208, -0.033, -0.001], "LDA": [0.0, -0.057, 0.148, -0.103, 0.122, -1.0, 0.213, -0.022, 0.0], "HSE06": [0.0, -0.066, 0.17, -0.069, 0.135, -1.171, 0.237, -0.048, -0.001]}}, "in_r²SCAN+rVV10": {"clean_wall_energy_mJ_per_m2": 171, "single_domain": {"lattice_Å": {"a": 5.231, "b": 5.018, "c": 5.043}, "change_of_polarisation_as_the_wall_passes_by_Berry_phases_µC_per_cm2": 136.1}, "deep_in_A": {"Y in place of Hf": {"distances_to_the_nearest_counter_ions_Å": [2.12, 2.13, 2.23, 2.25, 2.28, 2.32, 2.98, 3.44], "Bader_charge": 2.22}, "a vacancy of O": {"distances_of_the_nearest_counter_ions_from_the_empty_site_Å": [2.31, 2.32, 2.37, 3.28]}, "from_the_first_part_to_the_second_Å": [0.8, 2.09, 0.63], "furthest_move_of_a_host_atom": "Hf, by 0.28 Å"}, "deep_in_B": {"Y in place of Hf": {"distances_to_the_nearest_counter_ions_Å": [2.12, 2.13, 2.23, 2.25, 2.28, 2.32, 2.98, 3.44], "Bader_charge": 2.22}, "a vacancy of O": {"distances_of_the_nearest_counter_ions_from_the_empty_site_Å": [2.31, 2.32, 2.37, 3.28]}, "from_the_first_part_to_the_second_Å": [-0.8, 2.07, 0.63], "furthest_move_of_a_host_atom": "Hf, by 0.29 Å"}, "at_the_lowest_of_the_wall's_places": {"Y in place of Hf": {"distances_to_the_nearest_counter_ions_Å": [2.13, 2.17, 2.22, 2.24, 2.29, 2.33, 2.77, 3.44], "Bader_charge": 2.24}, "a vacancy of O": {"distances_of_the_nearest_counter_ions_from_the_empty_site_Å": [2.21, 2.23, 2.45, 3.21]}, "from_the_first_part_to_the_second_Å": [-0.51, 2.02, 0.8], "furthest_move_of_a_host_atom": "O, by 0.57 Å"}}, "from_the_last_filled_level_to_the_first_empty_one_on_the_k-mesh_deep_in_A_deep_in_B_and_at_the_lowest_place_eV": {"about": "The charged sheet bends the bands across this cell, which can narrow these by 1 eV or more, and in a squat cell its images can widen them. So they're neither the crystal's gap nor a lone defect's level.", "r²SCAN+rVV10": [3.55, 3.58, 4.43], "HSE06": [4.64, 4.68, 5.5], "with_the_walls_and_no_defect": {"r²SCAN+rVV10": 4.99, "HSE06": 6.12}}, "structure_in_r²SCAN+rVV10": {"about": "The atoms within 3.9 Å of the first-named part of the defect at the lowest of the wall's places, in Å from it.", "atoms": ["Y 0.000 0.000 0.000", "O -0.913 0.870 -1.722", "O 1.160 -1.830 -0.185", "O -1.463 -1.660 -0.139", "O 1.608 1.557 -0.064", "O -1.385 0.166 1.819", "O 1.195 -0.111 1.993", "O 1.529 -0.161 -2.309", "Hf 2.354 -1.804 1.601", "Hf -0.317 -3.413 0.034", "O -0.864 -1.653 -2.894", "O -3.247 1.181 -0.146", "Hf 2.282 1.784 -2.016", "Hf 2.539 1.717 1.763", "O 0.570 -2.972 1.908", "Hf -2.703 -1.727 1.595", "Hf -0.248 0.168 -3.589", "Hf -0.123 0.361 3.598", "Hf 2.287 -2.051 -1.920", "Hf -2.720 1.710 1.808", "Hf -2.746 1.764 -2.043", "Hf -2.710 -1.978 -1.926"]}, "notes_on_the_results": {"doubts": ["The clean barrier in this cell is 20% above that of the same wall in its narrowest cell, for equal areas."]}, "run_times": ["r²SCAN+rVV10 relaxation of the unit cell in our DFT code, with starts or steps proposed by the learned potential PET-MAD, and its Berry phases (12 atoms): 73 s on 8 vCPUs (AMD EPYC).", "r²SCAN+rVV10 relaxations and elastic bands of a clean wall in our DFT code, with starts or steps proposed by the learned potential PET-MAD (108 atoms): 3,180 s on 8 vCPUs (AMD EPYC).", "r²SCAN+rVV10 single points in our DFT code, with a search for lower electronic states, 3 runs (108 to 216 atoms): 333 to 3,993 s each on 16 vCPUs (AMD EPYC).", "r²SCAN+rVV10 relaxations and elastic bands of the clean wall in the defect's cell, in our DFT code, with starts or steps proposed by the learned potential PET-MAD (216 atoms): 3,524 s on 32 vCPUs (AMD EPYC).", "r²SCAN+rVV10 relaxations of the defect with the wall at one place, in our DFT code, with starts or steps proposed by the learned potential PET-MAD, 6 runs (215 atoms): 299 to 1,117 s each on 16 vCPUs (AMD EPYC, Intel Xeon, Intel Xeon 6975P-C).", "r²SCAN+rVV10 relaxations in our DFT code, where the defect's forms at the wall's places differed, from each other's, 2 runs (215 atoms): 5 to 1,112 s each on 16 vCPUs (AMD EPYC).", "a search by the learned potential PET-MAD for forms of the defect with one anion moved far, and r²SCAN+rVV10 relaxations in our DFT code of any low ones, 6 runs (215 atoms): 202 to 728 s each on 16 vCPUs (AMD EPYC, Intel Xeon).", "r²SCAN+rVV10 elastic bands of one step of the wall, in our DFT code, with starts or steps proposed by the learned potential PET-MAD, 3 runs (215 atoms): 2,641 to 9,821 s each on 16 vCPUs (AMD EPYC, Intel Xeon).", "r²SCAN relaxation of the unit cell in our DFT code, with starts or steps proposed by the learned potential PET-MAD, and its Berry phases (12 atoms): 61 s on 8 vCPUs (AMD EPYC).", "r²SCAN single points in our DFT code, with a search for lower electronic states, 2 runs (215 to 216 atoms): 2,351 to 2,566 s each on 16 vCPUs (AMD EPYC, Intel Xeon).", "PBEsol relaxation of the unit cell in our DFT code, with starts or steps proposed by the learned potential PET-MAD, and its Berry phases (12 atoms): 63 s on 8 vCPUs (AMD EPYC).", "PBEsol single points in our DFT code, with a search for lower electronic states, 2 runs (215 to 216 atoms): 855 to 1,150 s each on 16 vCPUs (Intel Xeon).", "LDA relaxation of the unit cell in our DFT code, with starts or steps proposed by the learned potential PET-MAD, and its Berry phases (12 atoms): 55 s on 8 vCPUs (AMD EPYC).", "LDA single points in our DFT code, with a search for lower electronic states, 2 runs (215 to 216 atoms): 554 to 983 s each on 16 vCPUs (Intel Xeon).", "HSE06 relaxation of the unit cell in our DFT code, with starts or steps proposed by the learned potential PET-MAD (12 atoms): 63 s on 8 vCPUs (AMD EPYC).", "HSE06 single points in our DFT code, with a search for lower electronic states, 2 runs (215 to 216 atoms): 174 to 305 s each on one H100."]}